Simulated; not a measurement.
{"subject": "Diffusion of one Ag adatom on monolayer MoS₂ under 1.5% of biaxial tension", "series": ["Adatoms on monolayer MoS₂ under 1.5% of biaxial tension, in which the adatom changes", "Ag adatoms on monolayer MoS₂, under strain, in which the biaxial strain changes"], "substrate": "The cell has Mo₁₆S₃₂ and one adatom, in 12.88 × 12.88 Å at 60°, and is 18.6 Å high. The sheet is free-standing, with no atom held, and its unstrained r²SCAN+rVV10 lattice constant is 3.172 Å. The clean slab was relaxed in each semilocal method, also from one random shake, which found nothing lower by over 0.02 eV.", "method": {"r²SCAN+rVV10": "Plane-wave PAW in the DFT code, with a cutoff of 450 eV (the middle of a smooth one), 2 × 2 k-points centred on Γ, Gaussian smearing of 0.01 eV extrapolated to zero, and a dipole correction. Spin is collinear, with a free moment. Each site and saddle is converged to 0.03 eV/Å on DFT's own forces, and each saddle's DFT curvature along its path is negative or nearly zero, unless a doubt says otherwise. Forces had an SCF tolerance of 1e-6 eV an atom, which is looser than the default. Each energy had the default, and the program's search for lower electronic states.", "rev-vdW-DF2": "Converged in the same way at its own lattice constant (-0.1%), with a cutoff of 420 eV. Its points began at r²SCAN+rVV10's, and it had no search of its own for other sites or paths.", "PBEsol": "Converged in the same way at its own lattice constant (-1.0%), with a cutoff of 420 eV. Its points began at r²SCAN+rVV10's, and it had no search of its own for other sites or paths.", "HSE06+D3(BJ)": "Single points on r²SCAN+rVV10's structures, at 420 eV, with the search for lower electronic states. D3 has its published weights, under which its coefficients can jump along a path, so the barriers are HSE06's without it. Only each route's highest saddle was repeated.", "search": "The learned potential PET-MAD-S v1.6.0, corrected to this case's 17 r²SCAN+rVV10 points, proposed the structures. From 6 unlike places it found 2 sites and traced 2 paths between sites. Exchange with the surface's atoms isn't covered. Every energy here is DFT's, but which sites a saddle joins, and the stability of each point in other directions, rest on that corrected potential.", "left_out": "The energies have no zero-point or thermal part, and no spin–orbit coupling. The cell is neutral, and the surface has no defects but those named."}, "known_errors": ["Against 87 measured barriers on flat faces, mostly of metals, r²SCAN+rVV10's median error is 26% (0.08 eV), more often too high than too low, which misses our mark of 20%. Between cases that share an adatom or a substrate and differ by over 0.1 eV, it has the right order in 169 of 186 pairs, with a mean error of 47% of the mean difference. The measurements have errors too, and those of different laboratories sometimes differ severalfold. Only 9 of them aren't on metals (Ge(001), Si(001), TiO2(110), graphene), and there the median error is 31% (0.09 eV), or 26% in PBEsol.", "Against 26 measured adsorption energies of metal atoms, nearly all on metals, r²SCAN+rVV10's median error is 26% (0.53 eV; always guessing the measured median gives 15%), and it binds too strongly in 21. That misses our mark of 10%.", "A harder search from other starts, begun on another potential, was made for 10 random cases of this sort. It changed 1 of 8 barriers by over 0.03 eV (+0.03 eV), and 1 more had a value in only one of the searches. Rearranged structures are only met by chance, and it met one over 0.1 eV below the usual search's lowest in none of those cases. In one its lowest site was 0.4 eV (15%) higher.", "In 5 random cases on sheets, a wider cell changed barriers by a mean of 0.01 eV (2% of their mean size) and at most 0.02 eV, and adsorption energies by a mean of 0.03 eV (1% of their mean size) and at most 0.08 eV. In 1 case the larger cell gave no barrier."], "meanings": "An adsorption energy is from the clean slab and the free atom, and is negative where the atom binds. A barrier for hopping is the highest saddle on the lowest route that was found from the adatom's lowest site to a copy of it, less that site's energy. A structure counts as rearranged, and not as a site, if an atom of the slab has left its place, or if the adatom lies over 2 Å below where it would touch the slab from above (by covalent radii).", "energies_eV": {"barrier for hopping, in the easiest direction": {"r²SCAN+rVV10": 0.073, "rev-vdW-DF2": 0.059, "PBEsol": 0.078, "HSE06": 0.045}, "adsorption energy": {"r²SCAN+rVV10": -0.889, "rev-vdW-DF2": -0.726, "PBEsol": -0.844, "HSE06+D3(BJ)": -0.874}}, "agreement_between_methods": ["The barrier for hopping spans 0.033 eV among these 4 methods, or 52% of their mean size.", "The adsorption energy spans 0.163 eV among these 4 methods, or 20% of their mean size.", "They agree on the sign of each energy that more than one of them gives."], "rates_per_second": {"about": "At 25, 100, 250 and 400 °C, for crossing one copy of that saddle from the site that its barrier counts from, by transition-state theory with no tunnelling or recrossing. Every method takes r²SCAN+rVV10's prefactors, which treat the adatom alone, on a held slab, as a quantum harmonic oscillator. The prefactors haven't been checked against measurements, and an error of 0.1 eV in a barrier changes a rate 49-fold at 25 °C and 5.6-fold at 400 °C.", "hopping, in the easiest direction": {"prefactor": "8.9e11, 8.9e11, 8.9e11, 8.9e11 (from vibrations of 1.1, 1.2 and 2.5 THz at the site, and 1.4 and 2.4 THz across the saddle)", "note": "The barrier is under 3 kT from 25 °C in r²SCAN+rVV10, rev-vdW-DF2 and HSE06, and from 100 °C in PBEsol. The motion is then no longer by separate hops, and the rate is only a scale.", "r²SCAN+rVV10": "5.2e10, 9.2e10, 1.8e11, 2.5e11", "rev-vdW-DF2": "9.0e10, 1.4e11, 2.4e11, 3.2e11", "PBEsol": "4.3e10, 7.9e10, 1.6e11, 2.3e11", "HSE06": "1.5e11, 2.2e11, 3.3e11, 4.1e11", "fastest_over_slowest": "3.6, 2.8, 2.1, 1.8"}}, "routes_in_r²SCAN+rVV10": {"barrier for hopping, in the easiest direction": "Routes of this height span the whole plane. On the corrected potential one of them has 2 moves, of 1.8 and 1.8 Å, and advances by (-1.6, -2.8) Å."}, "sites_and_saddles_in_r²SCAN+rVV10": {"lowest site": {"place": "a hexagon's centre", "nearest_neighbours_A": "2 S at 2.70, 1 S at 2.71", "height_over_the_clean_slab's_outermost_atom_A": 1.99, "most_displaced_atom_of_the_slab": "S, by 0.02 Å", "adatom's_Bader_charge_e": 0.3, "adatom's_Hirshfeld_moment_muB": 0.39, "cell's_moment_muB": 1.0, "highest_filled_and_lowest_empty_level_at_the_sampled_k_points_from_the_vacuum_eV": {"r²SCAN+rVV10": [-4.38, -4.13], "HSE06+D3(BJ)": [-4.33, -3.92]}, "atoms_around_the_adatom_A": "Ag 0.00 0.00 0.00; S 0.01 1.84 -1.97; S -1.60 -0.94 -1.97; S 1.61 -0.94 -1.97; Mo -1.60 0.92 -3.52; Mo 1.62 0.92 -3.52; Mo 0.01 -1.87 -3.52"}, "saddle of the hop": {"energy_over_the_lowest_site_eV": 0.073, "place": "0.7 Å from the site above Mo", "nearest_neighbours_A": "2 S at 2.61, 1 S at 3.29, 1 S at 3.62, 1 Mo at 3.67", "height_over_the_clean_slab's_outermost_atom_A": 2.05, "most_displaced_atom_of_the_slab": "Mo, by 0.01 Å", "adatom's_Bader_charge_e": 0.28, "adatom's_Hirshfeld_moment_muB": 0.43, "cell's_moment_muB": 1.0, "highest_filled_and_lowest_empty_level_at_the_sampled_k_points_from_the_vacuum_eV": {"r²SCAN+rVV10": [-4.42, -4.18], "HSE06+D3(BJ)": [-4.34, -3.93]}, "adatom's_rough_share_of_the_motion_along_the_path": 0.98, "atoms_around_the_adatom_A": "Ag 0.00 0.00 0.00; S 0.98 1.30 -2.05; S -0.63 -1.50 -2.05; S -2.24 1.29 -2.04; S 2.59 -1.49 -2.04; Mo -0.63 0.36 -3.60"}, "other site 1": {"energy_over_the_lowest_site_eV": 0.042, "place": "the site above Mo", "nearest_neighbours_A": "2 S at 2.67, 1 S at 2.73, 1 Mo at 3.49", "height_over_the_clean_slab's_outermost_atom_A": 1.95, "most_displaced_atom_of_the_slab": "S, by 0.02 Å", "adatom's_Bader_charge_e": 0.31, "adatom's_Hirshfeld_moment_muB": 0.39, "cell's_moment_muB": 1.0, "highest_filled_and_lowest_empty_level_at_the_sampled_k_points_from_the_vacuum_eV": {"r²SCAN+rVV10": [-4.38, -4.16]}, "atoms_around_the_adatom_A": "Ag 0.00 0.00 0.00; S 1.56 0.96 -1.94; S -0.05 -1.84 -1.94; S -1.67 0.96 -1.93; Mo -0.05 0.03 -3.49; S 3.17 -1.84 -1.95"}}, "clean_surface": {"band_edges_on_a_Γ_centred_3x3_mesh_from_the_vacuum_eV": {"r²SCAN+rVV10": [-6.05, -4.64], "HSE06+D3(BJ)": [-6.31, -4.5]}, "the_same_at_the_k_points_of_the_adatom's_runs,_which_can_miss_the_edges": {"r²SCAN+rVV10": [-6.05, -4.45], "HSE06+D3(BJ)": [-6.31, -4.27]}}, "free_atom": {"moment_muB": {"r²SCAN+rVV10": 1.0, "rev-vdW-DF2": 1.0, "PBEsol": 1.0, "HSE06+D3(BJ)": 1.0}}, "run_times": ["r²SCAN+rVV10 scan of a sheet's lattice constant in the DFT code (3 atoms): 13 s on 8 vCPUs (AMD EPYC).", "r²SCAN+rVV10 relaxation of a clean slab (48 atoms): 180 s on 16 vCPUs (AMD EPYC).", "search for sites and paths on the learned potential PET-MAD-S v1.6.0 (49 atoms): 58 s on 8 vCPUs (AMD EPYC).", "r²SCAN+rVV10 single points that steer the search in the DFT code, 3 runs (49 atoms): 66 to 116 s each on 16 vCPUs (AMD EPYC, Intel Xeon).", "search for sites and paths on the learned potential PET-MAD-S v1.6.0, corrected to the DFT points so far, 3 runs (49 atoms): 92 to 178 s each on 8 vCPUs (AMD EPYC).", "r²SCAN+rVV10 points that settle a minimum, and its search for lower states, in the DFT code, 2 runs (49 atoms): 215 to 259 s each on 16 vCPUs (AMD EPYC, Intel Xeon).", "r²SCAN+rVV10 points that settle a saddle, and its search for lower states, in the DFT code (49 atoms): 531 s on 16 vCPUs (AMD EPYC).", "r²SCAN+rVV10 single point of a clean slab, with the search for lower states, in the DFT code (48 atoms): 331 s on 16 vCPUs (AMD EPYC 9755).", "r²SCAN+rVV10 states of a free atom in the DFT code (1 atoms): 28 s on 8 vCPUs (AMD EPYC).", "r²SCAN+rVV10 single point of a clean slab, for its band edges, in the DFT code (48 atoms): 10 s on 32 vCPUs (AMD EPYC).", "r²SCAN+rVV10 single points for the adatom's vibrations in the DFT code, 2 runs (49 atoms): 214 to 226 s each on 16 vCPUs (AMD EPYC 9755, Intel Xeon 6975P-C).", "rev-vdW-DF2 scan of a sheet's lattice constant in the DFT code (3 atoms): 16 s on 8 vCPUs (AMD EPYC).", "rev-vdW-DF2 relaxation of a clean slab, 2 runs (48 atoms): 27 to 107 s each on 16 vCPUs (AMD EPYC 9755, Intel Xeon Platinum 8488C).", "rev-vdW-DF2 single point of a clean slab, with the search for lower states, in the DFT code (48 atoms): 84 s on 16 vCPUs (Intel Xeon).", "rev-vdW-DF2 states of a free atom in the DFT code (1 atoms): 23 s on 8 vCPUs (AMD EPYC).", "rev-vdW-DF2 points that settle a minimum, and its search for lower states, in the DFT code, 2 runs (49 atoms): 123 to 129 s each on 16 vCPUs (AMD EPYC).", "rev-vdW-DF2 points that settle a saddle, and its search for lower states, in the DFT code (49 atoms): 156 s on 16 vCPUs (AMD EPYC).", "PBEsol scan of a sheet's lattice constant in the DFT code (3 atoms): 12 s on 8 vCPUs (AMD EPYC).", "PBEsol relaxation of a clean slab, 2 runs (48 atoms): 10 to 94 s each on 16 vCPUs (AMD EPYC 9755).", "PBEsol single point of a clean slab, with the search for lower states, in the DFT code (48 atoms): 43 s on 16 vCPUs (AMD EPYC 9755).", "PBEsol states of a free atom in the DFT code (1 atoms): 9 s on 8 vCPUs (AMD EPYC).", "PBEsol points that settle a minimum, and its search for lower states, in the DFT code, 2 runs (49 atoms): 64 to 92 s each on 16 vCPUs (AMD EPYC, Intel Xeon).", "PBEsol points that settle a saddle, and its search for lower states, in the DFT code (49 atoms): 118 s on 16 vCPUs (Intel Xeon).", "HSE06+D3(BJ) single point of a clean slab, with the search for lower states, in the DFT code (48 atoms): 24 s on one H100.", "HSE06+D3(BJ) states of a free atom in the DFT code (1 atoms): 20 s on 8 vCPUs (AMD EPYC).", "HSE06+D3(BJ) single point of a clean slab, for its band edges, in the DFT code (48 atoms): 8 s on one H100.", "HSE06+D3(BJ) single points, with the search for lower states, in the DFT code (49 atoms): 56 s on one H100."]}